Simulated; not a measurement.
{"formula": "C2H8N2S2Zn2", "space_group": "Pbca", "property": "Bader charges", "method": {"name": "r²SCAN+rVV10, with Bader's analysis of the density", "program": "our DFT code", "known_error": "In our tests on over 100 crystals, our DFT code's and VASP's mean charges of an element differed by 0.01 e in the median, and by about 0.3 e at most, in perchlorates, where our DFT code's match a calculation with all the electrons."}, "notes": ["Sites are numbered by element in the order of the structure's list, and are given only where an element's atoms differ by 0.05 e or more.", "A Bader charge is not an oxidation state: in a salt it's usually smaller, and in an alloy it also counts how the atoms share the space.", "Our own script averages the atoms' charges, and gives any maximum of the density on a bond between two like atoms of a non-metal or metalloid to those atoms.", "The remaining notes are on the crystal's structure and ground state.", "The gap in r²SCAN+rVV10 is typically 20 to 30% too narrow, by our tests."], "structure": {"cell": {"a": 6.156, "b": 17.115, "c": 6.311}, "sites": [["N", "8c", -0.0103, 0.1093, 0.0512], ["H", "8c", 0.0531, 0.5385, 0.7131], ["H", "8c", 0.0367, 0.6114, 0.2889], ["H", "8c", 0.1522, 0.12, 0.029], ["H", "8c", 0.2412, 0.5224, 0.507], ["Zn", "8c", 0.1564, 0.7044, 0.5999], ["C", "8c", 0.0694, 0.5335, 0.5407], ["S", "8c", 0.0255, 0.6836, 0.9413]], "relaxed_in": "r²SCAN+rVV10", "starting_structure": "a measured one from the Crystallography Open Database"}, "values": {"mean_charges_e": {"N": -1.17, "H": 0.22, "Zn": 0.99, "C": 0.35, "S": -1.04}, "charges_of_unlike_sites_e": {"H1": 0.03, "H2": 0.41, "H3": 0.42, "H4": 0.01}, "mean_basin_volumes_Å3": {"N": 13.0, "H": 5.3, "Zn": 12.7, "C": 7.7, "S": 28.4}}, "ground_state": {"method": "r²SCAN+rVV10", "program": "our DFT code", "energy_above_hull_meV_per_atom": 50, "magnetic_order": "none"}, "run_times": {"this_property": ["Our DFT code, r²SCAN+rVV10 single point with Bader charges (64 atoms, 60 k-points): 29 s on 16 vCPUs (AMD EPYC)."]}}